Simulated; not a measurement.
{"formula": "Zr2TiAu", "space_group": "P4_2/mmc", "property": "Bader charges", "method": {"name": "r²SCAN, with Bader's analysis of the density", "program": "our DFT code", "known_error": "In our tests on over 100 crystals, our DFT code's and VASP's mean charges of an element differed by 0.01 e in the median, and by about 0.3 e at most, in perchlorates, where our DFT code's match a calculation with all the electrons."}, "notes": ["A Bader charge is not an oxidation state: in a salt it's usually smaller, and in an alloy it also counts how the atoms share the space.", "Our own script averages the atoms' charges, and gives any maximum of the density on a bond between two like atoms of a non-metal or metalloid to those atoms.", "Electrons between the atoms, as in an electride, count as an atom's unless the density has a maximum there.", "The values leave out spin–orbit coupling.", "The remaining notes are on the crystal's structure and ground state.", "r²SCAN can give a metal moments that are too large, or that the real one lacks, and can choose the wrong order."], "structure": {"cell": {"a": 5.37, "c": 5.426}, "sites": [["Zr", "4j", 0.254, 0, 0], ["Ti", "2f", 0.5, 0.5, 0.25], ["Au", "2c", 0, 0.5, 0]], "relaxed_in": "r²SCAN", "starting_structure": "a calculated one from the Open Quantum Materials Database"}, "values": {"mean_charges_e": {"Zr": 0.8, "Ti": 0.79, "Au": -2.39}, "mean_basin_volumes_Å3": {"Zr": 17.2, "Ti": 14.5, "Au": 29.2}}, "ground_state": {"method": "r²SCAN", "program": "our DFT code", "energy_above_hull_meV_per_atom": 44, "magnetic_order": "antiferromagnetic"}, "run_times": {"this_property": ["Our DFT code, r²SCAN single point with Bader charges (16 atoms, 384 k-points, spin-polarised): 33 s on 16 vCPUs (AMD EPYC)."]}}